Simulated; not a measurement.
{"material": "AlN with Ca on 25% of the cation sites and Sn on 25% of the cation sites, stress-free", "wanted": "its permittivity, stiffness and piezoelectric constants", "series": ["AlN with 12 Ca on cation sites and 12 X on cation sites, in a cell of 48 formula units, stress-free: the element X changes", "AlN with 12 X on cation sites and 12 Sn on cation sites, in a cell of 48 formula units, stress-free: the element X changes", "AlN with n Ca on cation sites and n Sn on cation sites, in a cell of 48 formula units, stress-free: the number n changes"], "method": "Plane-wave PAW DFT in our DFT code, at 0 K, in a neutral periodic cell of 48 formula units, Al24Ca12Sn12N48, with a smooth cutoff centred at 570 eV (510 in HSE06). Structures were searched with the learned potential PET-MAD, and relaxed on the forces of r²SCAN+rVV10. The cations are in one fixed quasi-random arrangement. The cell's a and c are relaxed, and it keeps its hexagonal shape. Values in r²SCAN, PBEsol, LDA and HSE06 are each relaxed again in that functional, on its own lattice. Gaps are between the last filled and the first empty level on four k-points that include Γ, after a search for lower electronic states. Optical permittivities and Born charges are by perturbation theory, on k-points that our DFT code refines. The ions' harmonic response, the stiffness and the Berry phases are by finite differences on the k-point (¼, ¼, ¼), and in HSE06 on those four points.", "definitions": "Permittivities are relative and at fixed strain, stiffnesses are at fixed field, and piezoelectric constants are the proper ones. All are those of one domain, with no part from moving walls, hopping defects or a change of phase. Axis 3 is c, from a cation to the anion that it bonds along c, and the tensors are averaged about it. d33f = e33/C33 and e31f = e31 − e33·C13/C33 are a clamped film's, kt² = e33²/(e33² + ε₀·ε33·C33), and the sound speed is the longitudinal one at open circuit. The effective polar frequency is that at which one vibration with all the Born charges' strength would give the ions' part of the permittivity. The shifts are means along axis 3, for a field or a strain along it, and linearity is tested only there. Coordinations are Hoppe's effective ones.", "known_errors": ["Mean errors of r²SCAN+rVV10 against measurements at room temperature, with marks that were set beforehand: undoped wurtzites' stiffness, 5% on 15 values (mark 10%); undoped wurtzites' piezoelectric constants, 17% on 6 values (mark 20%); undoped wurtzites' static permittivity, 8% on 5 values (mark 15%); AlScN's stiffness, 5% on 14 values (mark 10%) and 8% on 6 changes with doping (mark 50%); AlScN's piezoelectric constants e, 10% on 11 values (mark 20%) and 22% on 2 changes with doping (mark 50%); AlScN's piezoelectric constants d, 13% on 7 values (mark 30%); d33 in wurtzite alloys other than AlScN, 57% on 4 values (mark 30%), which misses; their gain in d33, 37% on 6 changes with doping (mark 50%); AlN alloys' coupling, 36% on 7 values (mark 30%) and 65% on 2 changes with doping (mark 50%), which misses; AlN alloys' sound speed, 6% on 5 values (mark 7%) and 20% on 3 changes with doping (mark 50%); AlN alloys' static permittivity, 19% on 8 values (mark 20%); wurtzites' optical permittivity, 12% on 11 values (mark 10%) and 37% on 5 changes with doping (mark 50%), which misses.", "For AlN and its alloys alone, the sizes were off by these amounts: static permittivity −35 to +15% (9 values); constants e −13 to +24% (14 values); constants d −22 to +28% (9 values); coupling −4 to +94% (7 values); stiffness −16 to +14% (19 values); optical permittivity −6 to −3% (3 values).", "Most alloys' measured values are films' or resonators', and laboratories differ by up to about half, so that error may not all be the method's. Strained films, GaN's piezoelectric constants and hosts other than AlN, GaN and ZnO weren't checked against measurements.", "Against denser k-meshes, in three alloys, the semilocal permittivities, stiffnesses and e33 moved by 0.2% at most, and the shears' e by under 2%.", "In 8 polar cells VASP, along our DFT code's patterns of shifts, differed on average by 12.6% in the ions' part of ε33, 1.2% in e33 and 0.3% in C33.", "In 12 nitride alloys, the standard deviation between two or three quasi-random arrangements was 0 to 8% in e33, 1 to 12% in d33f and 0 to 5% in ε33."], "doubts": ["Some of these results are doubtful; see the notes after them."], "phases": {"wurtzite": {"static_permittivity_33": {"r²SCAN+rVV10": 12.13, "r²SCAN": 12.13, "PBEsol": 13.13, "LDA": 12.79, "HSE06": 11.65}, "static_permittivity_11": {"r²SCAN+rVV10": 10.33, "r²SCAN": 10.36, "PBEsol": 11.12, "LDA": 10.81, "HSE06": 9.96}, "optical_permittivity_33": {"r²SCAN+rVV10": 5.54, "r²SCAN": 5.52, "PBEsol": 6.27, "LDA": 6.07, "HSE06": 5.11}, "optical_permittivity_11": {"r²SCAN+rVV10": 5.33, "r²SCAN": 5.31, "PBEsol": 5.94, "LDA": 5.79, "HSE06": 4.96}, "e33_C_per_m2": {"r²SCAN+rVV10": 1.62, "r²SCAN": 1.54, "PBEsol": 1.62, "LDA": 1.73, "HSE06": 1.54}, "e31_C_per_m2": {"r²SCAN+rVV10": -0.63, "r²SCAN": -0.6, "PBEsol": -0.62, "LDA": -0.66, "HSE06": -0.6}, "e15_C_per_m2": {"r²SCAN+rVV10": -0.39, "r²SCAN": -0.36, "PBEsol": -0.39, "LDA": -0.42, "HSE06": -0.36}, "d33_pm_per_V": {"r²SCAN+rVV10": 12.5, "r²SCAN": 11.6, "PBEsol": 13.4, "LDA": 14.0, "HSE06": 11.3}, "d31_pm_per_V": {"r²SCAN+rVV10": -5.4, "r²SCAN": -5.0, "PBEsol": -5.8, "LDA": -6.1, "HSE06": -4.9}, "d15_pm_per_V": {"r²SCAN+rVV10": -5.7, "r²SCAN": -5.2, "PBEsol": -6.3, "LDA": -6.5, "HSE06": -5.1}, "d33f_pm_per_V": {"r²SCAN+rVV10": 7.48, "r²SCAN": 7.07, "PBEsol": 7.92, "LDA": 8.11, "HSE06": 6.93}, "e31f_C_per_m2": {"r²SCAN+rVV10": -1.38, "r²SCAN": -1.29, "PBEsol": -1.38, "LDA": -1.5, "HSE06": -1.28}, "thickness_coupling_kt2_percent": {"r²SCAN+rVV10": 10.2, "r²SCAN": 9.2, "PBEsol": 9.9, "LDA": 11.0, "HSE06": 9.4}, "C33_GPa": {"r²SCAN+rVV10": 217, "r²SCAN": 217, "PBEsol": 204, "LDA": 213, "HSE06": 222}, "C11_GPa": {"r²SCAN+rVV10": 235, "r²SCAN": 234, "PBEsol": 221, "LDA": 232, "HSE06": 240}, "C12_GPa": {"r²SCAN+rVV10": 112, "r²SCAN": 109, "PBEsol": 106, "LDA": 113, "HSE06": 110}, "C13_GPa": {"r²SCAN+rVV10": 100, "r²SCAN": 97, "PBEsol": 96, "LDA": 104, "HSE06": 98}, "C44_GPa": {"r²SCAN+rVV10": 68, "r²SCAN": 68, "PBEsol": 63, "LDA": 65, "HSE06": 71}, "sound_speed_along_c_km_per_s": {"r²SCAN+rVV10": 7.52, "r²SCAN": 7.51, "PBEsol": 7.3, "LDA": 7.41, "HSE06": 7.57}, "gap_eV": {"r²SCAN+rVV10": 0.73, "r²SCAN": 0.72, "PBEsol": 0.4, "LDA": 0.5, "HSE06": 1.52}, "lattice_constants_A": {"r²SCAN+rVV10": [3.37, 5.315], "r²SCAN": [3.377, 5.328], "PBEsol": [3.374, 5.32], "LDA": [3.345, 5.271], "HSE06": [3.372, 5.317]}, "what_explains_them_in_r²SCAN+rVV10": {"c_over_a": 1.577, "mean_u": 0.3866, "least_and_most_buckling_of_a_column_A": [0.29, 0.84], "volume_per_cation_site_A3": 26.14, "density_g_per_cm3": 4.268, "by_element": {"Al": {"coordination": 3.9, "bond_A": 1.914, "bader_charge_e": 2.48, "born_charge_11_33_e": [2.6, 2.7], "shift_against_N_pm_per_MV_per_cm": 0.28, "shift_against_N_pm_per_percent_of_strain": 0.68}, "Ca": {"coordination": 4.0, "bond_A": 2.298, "bader_charge_e": 1.45, "born_charge_11_33_e": [2.13, 2.2], "shift_against_N_pm_per_MV_per_cm": 0.34, "shift_against_N_pm_per_percent_of_strain": 2.08}, "Sn": {"coordination": 3.8, "bond_A": 2.065, "bader_charge_e": 1.96, "born_charge_11_33_e": [3.24, 3.4], "shift_against_N_pm_per_MV_per_cm": 0.43, "shift_against_N_pm_per_percent_of_strain": 1.54}, "N": {"coordination": 3.3, "bond_A": 1.978, "bader_charge_e": -2.09, "born_charge_11_33_e": [-2.64, -2.75]}}, "largest_shear_stress_that_the_held_shape_leaves_GPa": 2.2, "effective_polar_frequency_11_33_per_cm": [508, 460], "ions'_part_of_the_permittivity_33": {"linear": 6.59, "between fields of ±1 MV/cm": 6.59}, "with_the_ions_clamped": {"e33_C_per_m2": -0.46, "C33_GPa": 339}, "ions'_part_of_e33_C_per_m2": {"linear": 2.09, "between strains of ±0.5%": 2.08}}}}, "changes": {"from": "AlN, stress-free", "the wurtzite phase's static permittivity along c": {"r²SCAN+rVV10": 2.98, "r²SCAN": 2.96, "PBEsol": 3.34, "LDA": 3.26, "HSE06": 2.5, "methods_agree_on_the_sign": "yes"}, "the wurtzite phase's e33, in C/m²": {"r²SCAN+rVV10": 0.11, "r²SCAN": 0.08, "PBEsol": 0.03, "LDA": 0.09, "HSE06": 0.01, "methods_agree_on_the_sign": "too close to tell"}, "the wurtzite phase's d33 with its plane clamped, in pm/V": {"r²SCAN+rVV10": 3.56, "r²SCAN": 3.26, "PBEsol": 3.44, "LDA": 3.68, "HSE06": 2.91, "methods_agree_on_the_sign": "yes"}, "the wurtzite phase's thickness coupling kt², in %": {"r²SCAN+rVV10": 3.4, "r²SCAN": 2.8, "PBEsol": 2.3, "LDA": 3.1, "HSE06": 2.3, "methods_agree_on_the_sign": "yes"}, "the wurtzite phase's C33, in GPa": {"r²SCAN+rVV10": -167, "r²SCAN": -167, "PBEsol": -150, "LDA": -158, "HSE06": -159, "methods_agree_on_the_sign": "yes"}}, "r²SCAN+rVV10_structure_of_the_wurtzite_phase": {"cell_A": [[10.111, 0.0, 0.0], [0.0, 11.675, 0.0], [0.0, 0.0, 10.63]], "fractional_positions": {"Al": "0.9967 0.0039 0.0009; 0.1666 0.2416 0.9929; 0.9900 0.0125 0.5004; 0.1467 0.2552 0.5065; 0.9880 0.1758 0.7463; 0.1443 0.4052 0.7431; 0.9873 0.6622 0.2637; 0.9888 0.4966 0.5146; 0.9915 0.6550 0.7413; 0.3365 0.1770 0.2601; 0.5069 0.4175 0.2621; 0.5057 0.2532 0.5010; 0.5110 0.9268 0.2669; 0.5160 0.9158 0.7505; 0.8321 0.2530 0.9806; 0.6757 0.9991 0.5034; 0.8366 0.2461 0.5129; 0.6705 0.1698 0.7387; 0.8293 0.4157 0.7438; 0.6690 0.4946 0.9970; 0.8317 0.9158 0.2686; 0.6757 0.4966 0.5121; 0.8339 0.7487 0.5023; 0.6828 0.6586 0.7493", "Ca": "0.9962 0.1642 0.2340; 0.1615 0.4062 0.2470; 0.1603 0.9293 0.2296; 0.1572 0.9254 0.7571; 0.3576 0.0114 0.0039; 0.3383 0.0084 0.4841; 0.3326 0.1654 0.7231; 0.5080 0.4126 0.7453; 0.3258 0.4820 0.0029; 0.3279 0.6687 0.7474; 0.7037 0.0055 0.0049; 0.8403 0.7548 0.0041", "Sn": "0.9913 0.4923 0.9885; 0.1579 0.7536 0.0036; 0.1435 0.7594 0.5050; 0.5064 0.2542 0.9981; 0.5113 0.7488 0.9884; 0.3335 0.6652 0.2506; 0.3227 0.4788 0.5023; 0.5119 0.7549 0.5182; 0.6655 0.1611 0.2563; 0.8252 0.4147 0.2555; 0.6688 0.6682 0.2583; 0.8393 0.9187 0.7329", "N": "0.9520 0.9875 0.1696; 0.1929 0.2306 0.1672; 0.9903 0.1726 0.4507; 0.1362 0.4160 0.4575; 0.9823 0.0288 0.6731; 0.1304 0.2570 0.6821; 0.9949 0.1670 0.9394; 0.1398 0.3932 0.9267; 0.9733 0.5159 0.1852; 0.1481 0.7233 0.2023; 0.9814 0.6528 0.4433; 0.1339 0.9226 0.4471; 0.9869 0.4959 0.6942; 0.1319 0.7393 0.6905; 0.0127 0.6540 0.9199; 0.1593 0.9245 0.9856; 0.3708 0.0199 0.2359; 0.5009 0.2598 0.2062; 0.3271 0.2139 0.4416; 0.5210 0.4179 0.4462; 0.3596 0.9698 0.6966; 0.5287 0.2380 0.6675; 0.3326 0.1954 0.9326; 0.5225 0.4196 0.9578; 0.3570 0.4976 0.2261; 0.5031 0.7642 0.1984; 0.3318 0.6707 0.4540; 0.5358 0.9084 0.4392; 0.3024 0.4797 0.6929; 0.5382 0.7517 0.7057; 0.3321 0.6740 0.9687; 0.5341 0.9066 0.9264; 0.6710 0.9891 0.2202; 0.8094 0.2614 0.1635; 0.6739 0.1661 0.4502; 0.8299 0.4120 0.4524; 0.6668 0.0053 0.6837; 0.8287 0.2565 0.6928; 0.6771 0.1836 0.9202; 0.8204 0.4132 0.9308; 0.6578 0.5007 0.1893; 0.8383 0.7546 0.2248; 0.6758 0.6560 0.4525; 0.8339 0.9143 0.4540; 0.6942 0.5111 0.6826; 0.8354 0.7391 0.6837; 0.6658 0.6436 0.9319; 0.8751 0.9194 0.9148"}}, "notes_on_the_results": {"doubts": ["In PBEsol and LDA the wurtzite phase's gap is under 0.6 eV, where a functional's error in the gap can weigh heavily on the responses."]}, "run_times": ["one phase's search with PET-MAD, and its r²SCAN+rVV10 relaxations in our DFT code, 2 runs (96 atoms): 161 to 197 s each on 8 vCPUs (AMD EPYC, Intel Xeon).", "r²SCAN+rVV10 relaxations and responses to fields and strains, for 1 phase, in our DFT code (96 atoms): 2,035 s on 16 vCPUs (AMD EPYC).", "the phases relaxed again in r²SCAN, in our DFT code, with steps from PET-MAD (96 atoms): 99 s on 8 vCPUs (Intel Xeon).", "r²SCAN relaxations and responses to fields and strains, for 1 phase, in our DFT code (96 atoms): 1,689 s on 16 vCPUs (AMD EPYC).", "the phases relaxed again in PBEsol, in our DFT code, with steps from PET-MAD (96 atoms): 35 s on 8 vCPUs (AMD EPYC).", "PBEsol relaxations and responses to fields and strains, for 1 phase, in our DFT code (96 atoms): 1,025 s on 16 vCPUs (Intel Xeon).", "the phases relaxed again in LDA, in our DFT code, with steps from PET-MAD (96 atoms): 75 s on 8 vCPUs (Intel Xeon).", "LDA relaxations and responses to fields and strains, for 1 phase, in our DFT code (96 atoms): 645 s on 16 vCPUs (AMD EPYC).", "HSE06 relaxations and responses to fields and strains, for 1 phase, in our DFT code (96 atoms): 203 s on one H100."]}